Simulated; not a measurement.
{"formula": "Y2TiO5", "space_group": "Pnma", "property": "surface energy and band edges", "of": {"face": "(2 1 0)", "termination": "4 O, with O at 0.18 Å beneath it as cut"}, "method": {"name": "r²SCAN on a slab, with HSE06 for the band edges that are marked so", "program": "dft", "known_error": "In our tests on ten faces, ionisation energies were on average 0.4 eV off in HSE06 and 0.8 in r²SCAN, and up to 1.1 and 1.7 too low (MgO), and seven faces' affinities 0.3 and 0.4 eV off on average, and up to 0.9 and 1.2; the surface energy is untested."}, "notes": ["The cut breaks 11.2 Y–O (2.27 to 2.37 Å) and 2.8 Ti–O (1.95 Å) bonds per nm², for the two new faces together.", "The slab is bare and stoichiometric. A learned potential (PET-OMat) chose its cut and starting positions, from which r²SCAN relaxed it, with its middle held. A reconstruction may have been missed.", "The remaining notes are on the crystal's structure and ground state.", "In a wide-gap oxide of Ti, V, Nb, Ta, Mo or W, the gap in r²SCAN is typically 0 to 15% below the measured edge of absorption, by our tests."], "values": {"surface_energy_J_per_m2": 0.93, "ionisation_energy_eV": 6.56, "electron_affinity_eV": 2.7, "ionisation_energy_hse06_eV": 7.31, "electron_affinity_hse06_eV": 2.12, "gap_at_face_eV": 3.86, "tensile_surface_stress_averaged_over_directions_N_per_m": 2.1, "outer_atoms_move_out_from_slab_middle_A": {"O": {"least": -0.32, "greatest": 0.17}}}, "structure": {"cell": {"a": 10.342, "b": 3.687, "c": 11.242}, "sites": [["Y", "4c", 0.1157, 0.25, 0.2231], ["Y", "4c", 0.1362, 0.25, 0.5564], ["Ti", "4c", 0.1737, 0.25, 0.8809], ["O", "4c", 0.0065, 0.25, 0.8459], ["O", "4c", 0.2249, 0.25, 0.043], ["O", "4c", 0.2561, 0.25, 0.7299], ["O", "4c", 0.2652, 0.25, 0.3837], ["O", "4c", 0.4944, 0.25, 0.1052]], "relaxed_in": "r²SCAN", "starting_structure": "a calculated one from the Materials Project", "slab": {"atoms": 192, "thickness_A": 18.0, "surface_cell": {"a": 11.24, "b": 12.7, "gamma": 90.0}}}, "ground_state": {"method": "r²SCAN", "program": "dft", "energy_above_hull_meV_per_atom": 0, "magnetic_order": "none"}, "run_times": {"this_property": ["The learned potential PET-OMat, first guess at the structure, which DFT may not use (32 atoms): 10 s on 4 vCPUs (Intel Xeon).", "The learned potential PET-OMat, screening and relaxations of candidate slabs, 4 runs: from 2.5 min (at most 128 atoms, 1 face) to 11 min (at most 128 atoms, 14 faces) on 16 vCPUs (Intel Xeon), summing to 23 min.", "r²SCAN relaxation in a fixed cell, 8 runs (cell with vacuum): from 99 s (32 atoms, 10 k-points, 12 steps) to 58 min (192 atoms, 4 k-points, 7 steps) on 16 vCPUs, summing to 1.7 h.", "r²SCAN single point, 7 runs (cell with vacuum): from 38 s (64 atoms, 12 k-points) to 8.2 min (192 atoms, 4 k-points) on 16 vCPUs (AMD EPYC), summing to 16 min.", "r²SCAN single point, 7 runs (32 atoms): from 20 s (8 k-points, cell with vacuum) to 56 s (12 k-points, cell with vacuum) on 4 vCPUs (AMD EPYC), summing to 3.7 min.", "r²SCAN single point with band energies, 4 runs (cell with vacuum): from 93 s (64 atoms, 12 k-points, bands at 21 k-points) to 18 min (192 atoms, 4 k-points, bands at 12 k-points) on 16 vCPUs (AMD EPYC), summing to 27 min.", "r²SCAN single point with band energies, 2 runs (32 atoms, bands at 1 k-point): 13 s (12 k-points) and 15 s (24 k-points) on 4 vCPUs (AMD EPYC).", "HSE06 single point with band energies (32 atoms, 12 k-points, bands at 2 k-points): 82 s on 16 vCPUs (AMD EPYC).", "HSE06 single point (128 atoms, 2 k-points, cell with vacuum): 47 min on 32 vCPUs (Intel Xeon).", "HSE06 single point, 2 runs (32 atoms, 8 k-points, cell with vacuum): 5.3 to 5.5 min each on 16 vCPUs (AMD EPYC).", "Together these used 74 vCPU-hours.", "These runs were for 4 cuts of its faces together."]}}